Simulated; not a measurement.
{"formula": "CaWO4", "space_group": "I4_1/a", "property": "barrier to an ion's migration", "of": {"ion": "Ca", "charge": 2, "mechanism": "vacancy", "path": "the easiest"}, "method": {"name": "HSE06 in a supercell, on paths from nudged elastic bands in the learned potential PET-MAD", "program": "The DFT code, with UPET 0.3.1 and ASE 3.30 for the paths", "known_error": "In our tests on 21 barriers of charged defects in insulators, nearly all of them vacancies, HSE06 missed the measured one by 0.16 eV on average and was too low in 17, where r²SCAN missed by 0.13 eV."}, "notes": ["The barrier is the least energy, above the lowest form of one isolated vacancy, at which the hops that were found join into an endless path. The energy to make the vacancy, its binding to other defects, and zero-point motion are left out.", "The supercell has 72 atoms and repeats every 10.0 Å, with the crystal's lattice held. The vacancy is made by removing Ca²⁺, against a uniform background charge, so no polaron goes with it. The lattice is r²SCAN's, and HSE06's own could give another barrier. The potential has no notion of charge, so its own energies may be those of another charge.", "The potential's own figures and the size corrections come from structures that the learned potential PET-MAD relaxed and DFT didn't. The potential was trained on r²SCAN, and has no notion of charge.", "Each energy has its own size correction, for the strain between the defect and its periodic copies, which the potential finds in a cell of 288 atoms. By a sum over point charges, the charge's interaction with its copies makes the barrier too high by about 1.2 eV divided by the static permittivity, which wasn't calculated.", "HSE06 samples the supercell's whole zone with one special k-point.", "The limiting hop is that of DFT's path, and needn't be the one that sets the potential's own barrier.", "The search follows a limited number of forms and hops, and can miss a lower path.", "Fixed settings of the search for hops, unless a run says otherwise: BFGS relaxes the defect's forms to 0.015 eV/Å or for 150 steps, whichever comes first. Each hop is first relaxed halfway along, in up to 5 of the roomiest ways past the atoms in between. Only hops that may bear on a barrier, and a few more, get a band, by one of those ways. Another way gets one only if its middle lies below that band's top, so a lower way can be missed. A band starts with 5 to 9 images between its ends, and has springs of 1 eV/Å² and the improved tangent. FIRE moves it to 0.3 eV/Å or for 25 steps, and then, with its top image climbing and looser limits for the others, to 0.04 eV/Å or for 80 steps. A band that passes a resting place is split there. A top image that hasn't settled is then moved on its own, by BFGS. A hop is given up if its ends relax to other places, if over 0.12 eV/Å is left on its top image, or if an atom jumps over 2.2 Å between images. In a larger cell BFGS relaxes each form and saddle to 0.01 eV/Å or for 110 steps, with a saddle kept from moving along its unstable mode, or along its band if none is found. It counts as lost there if its fastest atom's distance to one of its 4 nearest neighbours changes by over 0.3 Å. Any band still running 120 minutes into the search is stopped, and so is any relaxation at 180 minutes.", "Fixed settings of the denser bands in PET-MAD: up to 12 hops that still have no saddle, and may decide the easiest path or the barrier that was asked for, get such bands from two starts, and keep the lower. Those have 7 to 35 images between their ends, whatever number the run has set, and springs of 5 eV/Å². FIRE moves them whole for up to 250 steps, and only then do their top images climb, by BFGS. They are given up 220 minutes into the search, and in this potential the search's other two limits on time are 180 minutes longer than usual.", "Fixed settings of DFT's correction of a hop: it takes up to 10 quasi-Newton steps, which start from the potential's force constants and move no atom over 0.2 Å. They end once the next is predicted to change the energy by under 0.02 eV, or 0.06 after the last that is allowed, and that change is added. A saddle whose first forces reach 0.15 eV/Å (rms) is also tested by a step off it, if any step is left. HSE06 takes its own such steps after the semilocal functional's, from that one's geometry and force constants wherever it has settled the cell.", "The values leave out spin–orbit coupling.", "The remaining notes are on the crystal's structure and ground state.", "In a wide-gap oxide of Ti, V, Nb, Ta, Mo or W, the gap in r²SCAN is typically 0 to 15% below the measured edge of absorption, by our tests."], "structure": {"origin_choice": 2, "cell": {"a": 5.243, "c": 11.341}, "sites": [["Ca", "4a", 0, 0.25, 0.125], ["W", "4b", 0, 0.25, 0.625], ["O", "16f", 0.1535, 0.0087, 0.711]], "relaxed_in": "r²SCAN", "starting_structure": "a calculated one from the Materials Project"}, "values": {"barrier_eV": 1.85, "path_crosses_the_crystal": "along a, or along a like direction in a separate row", "hops_calculated_in_DFT": [{"between": "two Ca sites", "length_Å": 3.86, "direction": "along ⟨021⟩", "saddle_above_the_lowest_form_eV": 1.85}, {"between": "two Ca sites", "length_Å": 3.86, "direction": "along ⟨201⟩", "saddle_above_the_lowest_form_eV": 1.9}], "neighbours_of_the_moving_ion": {"at_the_limiting_saddle": "4 O at 2.11 to 2.39 Å", "nearest_other_atom_there": "O at 2.99 Å", "nearest_O_there_had_they_not_moved": "1.51 to 2.56 Å", "nearest_O_when_it_is_on_its_lattice_site": "8 at 2.45 Å"}, "size_correction_in_the_barrier_eV": -0.13, "by_the_learned_potential_alone": {"barrier_eV": 1.79, "energies_along_the_limiting_hop_without_size_correction_eV": [0.0, 0.3, 0.92, 1.54, 1.94, 1.53, 0.89, 0.28, 0.01], "limiting_hop_bows_by_Å": 0.2}}, "ground_state": {"method": "r²SCAN", "program": "dft", "energy_above_hull_meV_per_atom": 0, "magnetic_order": "none"}, "notes_on_the_results": {"notes": ["For comparison, r²SCAN by the DFT code puts the limiting saddle 2.00 eV above the same form of the vacancy, with the same correction for the cell's size, where HSE06 has 1.85.", "On the vacancy as r²SCAN had relaxed it, HSE06 found forces of 0.38 eV/Å (rms), and took 1 step, which moved atoms by up to 0.03 Å. On the saddle as r²SCAN had relaxed it, HSE06 found forces of 0.37 eV/Å (rms), and took 1 step, which moved atoms by up to 0.04 Å.", "Of 4 candidate hops, the potential has a finished band for each. With no correction for the cell's size, it has the limiting hop's top at 1.94 eV. The lowest hops that this calculation left to the potential are one of 5.24 Å along a, with its top at 2.64 eV; one of 5.24 Å along b, at 2.70 eV.", "HSE06's barrier was sought only for the easiest path. In the semilocal functional, the easiest path takes 2.00 eV, and joining hops into one network in all three directions takes 2.04 eV, by a calculation that rests partly on structures which only the potential relaxed.", "In the supercell the potential has 1.66 eV for the saddle that limits its own easiest path, and on the same structures, with no atom moved, a second potential, PET-OMat, has 1.74 eV.", "The remaining notes are on the crystal's structure and ground state.", "The crystal's relaxation began in space group C2/c with 12 atoms in the primitive cell, and ended within 0.03 Å of the higher symmetry of space group I4_1/a.", "An estimate puts this formula's other structure higher. It rests on a stored DFT result in the DFT code's r²SCAN+rVV10, shifted by a fit to the scale of the DFT code's r²SCAN. Only the shift depends on a structure that a learned potential relaxed."]}, "run_times": {"this_property": ["HSE06 single point, 9 runs: from 9 s (12 atoms, 3×3×3 k-mesh) to 50 s (71 atoms, 1 k-point, charged cell) on 16 vCPUs (AMD EPYC), summing to 5.6 min.", "r²SCAN single point, 7 runs: from 5 s (12 atoms, 3×3×3 k-mesh) to 25 s (71 atoms, 1 k-point, charged cell) on 4 vCPUs (AMD EPYC), summing to 2.2 min.", "The learned potential PET-MAD, relaxations and nudged elastic bands for a vacancy's hops, then single points of the smaller cell in PET-OMat (71 atoms, at least 4 paths, minima and saddles relaxed again with 287 atoms): 6.3 min on 16 vCPUs (AMD EPYC).", "The learned potential PET-MAD, finite-difference Hessian to precondition DFT's steps, 3 runs (71 atoms): 51 to 60 s each on 4 vCPUs (Intel Xeon), summing to 2.7 min.", "r²SCAN single point, 2 runs (71 atoms, 1 k-point, charged cell): 22 to 29 s each on 4 vCPUs (AMD EPYC).", "Together these used 3.6 vCPU-hours."]}}